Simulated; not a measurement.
{"formula": "FrK2Ag3Bi2", "space_group": "R-3m", "property": "electric field gradients and quadrupole couplings", "method": {"name": "r²SCAN+rVV10", "program": "dft", "known_error": "In our tests on 74 crystals, 83 quadrupole couplings of various elements lay typically 10% from the measured ones, and within 25% four times in five, though small ones can be far off."}, "notes": ["The gradients are for atoms at rest. Vzz is the tensor's principal value of largest size. A coupling is the size of eQVzz/h, for the isotope's tabulated quadrupole moment Q (Stone, IAEA, INDC(NDS)-0833, 2021, and for Bi arXiv:2503.19488). The gradients are calculated with harder PAW data than usual, which can change the gradients at elements other than Bi by about a tenth.", "Spin–orbit coupling is left out, which can move the gradients at and beside Bi. In our tests it moved some heavy elements' by next to nothing, and Bi's in Bi₂Se₃ by over half.", "The remaining notes are on the crystal's structure and ground state.", "Nearly all the compounds of Fr from which the hull is built are copies of like elements' compounds, so a missing competing phase is likelier than usual.", "The gap in r²SCAN+rVV10 is typically 20 to 30% too narrow, by our tests.", "With spin–orbit coupling a gap in r²SCAN+rVV10 is usually too narrow, so it needn't be nearer the real one than the gap without."], "structure": {"cell": {"a": 6.287, "c": 23.369}, "sites": [["Fr", "3a", 0, 0, 0], ["K", "6c", 0, 0, 0.4167], ["Ag", "9d", 0.5, 0, 0.5], ["Bi", "6c", 0, 0, 0.2572]], "relaxed_in": "r²SCAN+rVV10", "starting_structure": "a guess, made by putting other elements into another crystal's structure, with its cell estimated from like compounds, by learned potentials and a fit to DFT's volumes"}, "values": {"sites": {"Fr": {"Vzz_1e21_V_per_m2": -4.45, "asymmetry": 0.0}, "K": {"Vzz_1e21_V_per_m2": 1.73, "asymmetry": 0.0, "isotope": "39K", "quadrupole_coupling_size_MHz": 2.53, "highest_NQR_line_MHz": 1.26}, "Ag": {"Vzz_1e21_V_per_m2": -16.6, "asymmetry": 0.09}, "Bi": {"Vzz_1e21_V_per_m2": 21.2, "asymmetry": 0.0, "Vzz_axis": "along c", "isotope": "209Bi", "quadrupole_coupling_size_MHz": 216, "highest_NQR_line_MHz": 36.0}}}, "ground_state": {"method": "r²SCAN+rVV10", "program": "dft", "energy_above_hull_meV_per_atom": 0, "magnetic_order": "none"}, "notes_on_the_results": {"notes": ["By Löwdin's projections, Bi's p orbital along the axis of Vzz holds 1.36 electrons, and the two across it 1.49 each on average. These counts move charge from anions to cations, so they compare only between sites with like neighbours, and to about 0.03 electron. In our tests an imbalance of under 0.2 electron followed the gradient poorly."]}, "run_times": {"this_property": ["r²SCAN+rVV10 single point with electric field gradients (8 atoms, 196 k-points, 800 eV cutoff): 92 s on 4 vCPUs (Intel Xeon).", "r²SCAN+rVV10 single point (8 atoms, 196 k-points): 56 s on 4 vCPUs (Intel Xeon).", "Together these used 9.9 vCPU-minutes."]}}